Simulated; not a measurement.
{"formula": "Rb3MnSc3S8", "space_group": "R-3m", "property": "electric field gradients and quadrupole couplings", "method": {"name": "r²SCAN+rVV10", "program": "dft", "known_error": "In our tests on 74 crystals, none a known magnet or with a U, 83 quadrupole couplings lay typically 10% from the measured ones, but small ones can be far off, and in four salts with nearly degenerate d orbitals Fe's Mössbauer splittings were mostly 1.6 to 3 times too large."}, "notes": ["The gradients are for atoms at rest. Vzz is the tensor's principal value of largest size. A coupling is the size of eQVzz/h, for the isotope's tabulated quadrupole moment Q (Stone, IAEA, INDC(NDS)-0833, 2021). A site's number counts its element's sites in the structure's order.", "The gradients are those of the magnetic state, whose order, uneven filling of the orbitals or slight distortion can give a site a gradient or an asymmetry that the structure's symmetry forbids. Where it makes a site's atoms differ, the largest is given. An NQR line leaves out the hyperfine field of that order, which would split it.", "The remaining notes are on the crystal's structure and ground state.", "Without a U, the gap in r²SCAN+rVV10 of a compound with moments on an open d shell can be several times too narrow.", "r²SCAN+rVV10 can choose the wrong magnetic order, or give one to a crystal that really has none."], "values": {"sites": {"Rb": {"Vzz_1e21_V_per_m2": -9.77, "asymmetry": 0.27, "isotope": "87Rb", "quadrupole_coupling_size_MHz": 31.5, "highest_NQR_line_MHz": 15.9}, "Mn": {"Vzz_1e21_V_per_m2": -0.28, "asymmetry": 0.04, "isotope": "55Mn", "quadrupole_coupling_size_MHz": 2.23, "highest_NQR_line_MHz": 0.67}, "Sc": {"Vzz_1e21_V_per_m2": 1.38, "asymmetry": 0.01, "Vzz_axis": "at 89° to its shortest bond (to S)", "isotope": "45Sc", "quadrupole_coupling_size_MHz": 7.33, "highest_NQR_line_MHz": 1.57}, "S1": {"Vzz_1e21_V_per_m2": 0.44, "asymmetry": 0.01, "isotope": "33S", "quadrupole_coupling_size_MHz": 0.731, "highest_NQR_line_MHz": 0.366}, "S2": {"Vzz_1e21_V_per_m2": 9.94, "asymmetry": 0.0, "isotope": "33S", "quadrupole_coupling_size_MHz": 16.7, "highest_NQR_line_MHz": 8.34}}}, "structure": {"cell": {"a": 7.427, "c": 23.107}, "sites": [["Rb", "9d", 0.5, 0, 0.5], ["Mn", "3a", 0, 0, 0], ["Sc", "9e", 0.5, 0, 0], ["S", "6c", 0, 0, 0.2719], ["S", "18h", 0.1567, 0.8433, 0.0584]], "relaxed_in": "r²SCAN+rVV10", "starting_structure": "a calculated one from the Alexandria database"}, "ground_state": {"method": "r²SCAN+rVV10", "program": "dft", "energy_above_hull_meV_per_atom": 34, "magnetic_order": "antiferromagnetic"}, "notes_on_the_results": {"notes": ["Among the atoms of Sc, Vzz lies along 3 different directions."]}, "run_times": {"this_property": ["r²SCAN+rVV10 single point with electric field gradients (30 atoms, 64 k-points, spin-polarised): 64 s on 16 vCPUs (Intel Xeon)."]}}